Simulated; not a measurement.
{"formula": "Hf4FePd", "space_group": "P4/mcc", "property": "Bader charges", "method": {"name": "r²SCAN, with Bader's analysis of the density", "program": "our DFT code", "known_error": "In our tests on over 100 crystals, our DFT code's and VASP's mean charges of an element differed by 0.01 e in the median, and by about 0.3 e at most, in perchlorates, where our DFT code's match a calculation with all the electrons."}, "notes": ["A Bader charge is not an oxidation state: in a salt it's usually smaller, and in an alloy it also counts how the atoms share the space.", "Our own script averages the atoms' charges, and gives any maximum of the density on a bond between two like atoms of a non-metal or metalloid to those atoms.", "Electrons between the atoms, as in an electride, count as an atom's unless the density has a maximum there.", "The values leave out spin–orbit coupling.", "The remaining notes are on the crystal's structure and ground state.", "r²SCAN puts the magnetic metals Cr, Fe and Co too low in energy beside many of their compounds, so one that has been made can seem unstable, most of all where that element is among its competing phases.", "r²SCAN can give a metal moments that are too large, or that the real one lacks, and can choose the wrong order."], "caution": "The crystal's structure or ground state is in some doubt; see the notes after the results.", "structure": {"cell": {"a": 6.396, "c": 5.547}, "sites": [["Hf", "8m", 0.1557, 0.3167, 0], ["Fe", "2a", 0, 0, 0.25], ["Pd", "2c", 0.5, 0.5, 0.25]], "relaxed_in": "r²SCAN", "starting_structure": "a calculated one from the Alexandria database"}, "values": {"mean_charges_e": {"Hf": 0.92, "Fe": -2.04, "Pd": -1.64}, "mean_basin_volumes_Å3": {"Hf": 17.9, "Fe": 19.5, "Pd": 22.4}}, "ground_state": {"method": "r²SCAN", "program": "our DFT code", "energy_above_hull_meV_per_atom": 81, "magnetic_order": "antiferromagnetic", "kind_of_order_is_decided_in_this_method": false}, "notes_on_the_results": {"notes": ["The remaining notes are on the crystal's structure and ground state.", "The magnetic order is undecided, since the lowest states are too close to rank with confidence."]}, "run_times": {"this_property": ["Our DFT code, r²SCAN single point with Bader charges (24 atoms, 192 k-points, spin-polarised): 5.3 min on 16 vCPUs (Intel Xeon)."]}}